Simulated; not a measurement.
{"formula": "KIr(HF2)F4", "space_group": "P1", "property": "orbital make-up of the electronic states", "method": {"name": "r²SCAN, with Löwdin's projections of the states", "program": "our DFT code", "known_error": "In our tests on 61 crystals, our DFT code and VASP agreed within 0.05 eV on a centre and 1 point on a share nine times in ten, but another choice of orbitals often changes a share by 10 to 60% of itself, and typically moves a centre by 0.1 eV, or by 0.3 for an early metal's d and 0.7 for a metal's p."}, "notes": ["Our DFT code projects the states on free atoms' orbitals, made orthogonal by Löwdin's method, and our own script averages over energy, so counts and shares are approximate.", "A shell's centre is the mean energy of the middle 80% of its filled states, over all its element's atoms, and its marks are the means around their 10% and 90% points. Its count includes its share of the bonds, so a formally empty shell has one too.", "What a shell has below the lowest energy that is counted, as in the 2s bands of N, O and F, is left out, so its count can be short.", "Energies are from the valence-band top, and states are counted down to −12 eV, or −17 for K 3p. A shell may have gaps between its marks, so its centre is a mean and needn't be a level. Weight in a distant band can pull a mark far out, and the centre too.", "The shares of the highest filled and the lowest empty state are means over any states that are degenerate with them. Those within 0.3 eV can differ, since a flatter band nearby can outweigh that state.", "The rest of the states lies in shells that aren't named, such as most elements' outer s, or in no orbital, as between the atoms. Most metals' empty p shells aren't projected on, so their neighbours' counts and shares take in part of that weight.", "These states are calculated without spin–orbit coupling, which would split Ir 5d.", "The remaining notes are on the crystal's structure and ground state.", "With spin–orbit coupling a gap in r²SCAN is usually too narrow, so it needn't be nearer the real one than the gap without.", "The magnetic orders were compared without spin–orbit coupling, which is strong on Ir, and can change which is lowest.", "r²SCAN can choose the wrong magnetic order, or give one to a crystal that really has none."], "caution": "The crystal's structure or ground state is in some doubt; see the notes after the results.", "structure": {"cell": {"a": 5.006, "b": 5.476, "c": 5.393, "alpha": 91.67, "beta": 95.72, "gamma": 118.59}, "sites": [["K", "1a", 0, 0, 0], ["Ir", "1a", 0.8174, 0.3827, 0.5447], ["H", "1a", 0.3195, 0.8748, 0.5397], ["F", "1a", 0.1442, 0.711, 0.3981], ["F", "1a", 0.4952, 0.0538, 0.6903], ["F", "1a", 0.5778, 0.2533, 0.2212], ["F", "1a", 0.6341, 0.6053, 0.627], ["F", "1a", 1.0064, 0.1591, 0.4742], ["F", "1a", 1.062, 0.5101, 0.8673]], "relaxed_in": "r²SCAN", "starting_structure": "a calculated one from the Alexandria database"}, "values": {"filled_shells": {"K 3p": {"electrons_per_atom": 6.0, "centre_eV": -11.83, "lower_mark_eV": -11.9, "upper_mark_eV": -11.8}, "Ir 5d": {"electrons_per_atom": 6.5, "centre_eV": -3.21, "lower_mark_eV": -6.9, "upper_mark_eV": -0.2}, "H 1s": {"electrons_per_atom": 0.3, "centre_eV": -9.52, "lower_mark_eV": -9.8, "upper_mark_eV": -7.3}, "F 2p": {"electrons_per_atom": 5.6, "centre_eV": -4.65, "lower_mark_eV": -7.2, "upper_mark_eV": -2.6}}, "shares_within_0.3_eV_of_the_valence_band_top_percent": {"Ir 5d": 65, "F 2p": 34, "the rest": 1}, "shares_within_0.3_eV_of_the_conduction_band_bottom_percent": {"Ir 5d": 68, "F 2p": 30, "the rest": 1}, "shares_of_the_highest_filled_state_percent": {"Ir 5d": 62, "F 2p": 37, "the rest": 1}, "shares_of_the_lowest_empty_state_percent": {"Ir 5d": 69, "F 2p": 29, "the rest": 2}, "other_spins_edge_below_the_valence_band_top_eV": 0.23, "other_spins_edge_above_the_conduction_band_bottom_eV": 1.72, "top_and_bottom_have_opposite_spins": false}, "ground_state": {"method": "r²SCAN", "program": "our DFT code", "energy_above_hull_meV_per_atom": 27, "magnetic_order": "ferromagnetic", "kind_of_order_is_decided_in_this_method": false}, "notes_on_the_results": {"notes": ["The highest energy at which K 3p holds most of the states is −11.73 eV, and the next band begins 1.85 eV above that.", "The remaining notes are on the crystal's structure and ground state.", "The crystal's relaxation moved far from the starting structure.", "The magnetic order is undecided, since the lowest states are too close to rank with confidence.", "The gap depends on the order: in r²SCAN and on the same k-points, another state, with opposed spins and no net moment, has a gap that is 0.08 eV wider.", "Without a U, the gap in r²SCAN of a compound with moments on an open d shell can be several times too narrow."]}, "run_times": {"this_property": ["Our DFT code, r²SCAN single point with density of states (9 atoms, 252 k-points, 1,716-point k-mesh for the density of states, spin-polarised): 2.0 min on 16 vCPUs (Intel Xeon)."]}}